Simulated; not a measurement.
{"formula": "CsNaYCl5", "space_group": "C2/c", "property": "refractive index and optical absorption", "method": {"name": "r²SCAN+rVV10 by independent particles, moved to HSE06's gap, without excitons, local fields, phonons or spin–orbit coupling", "program": "dft", "known_error": "In our tests on 54 crystals with direct gaps over 1.2 eV, it missed the refractive index measured below the gap by 3% on average, while Abbe numbers were about a quarter too high, and absorption near the edge was often only half the measured."}, "notes": ["The onsets rest on HSE06's gap, which is too narrow in such halides, and leave out excitons, which lower a real edge and so take back part of that error. In our tests on five, that gap lay from 1.5 eV under the measured edge of absorption to 0.3 above it.", "Coordinates of k are in the reciprocal axes of the conventional cell.", "The remaining notes are on the crystal's structure and ground state.", "The gap of a halide in r²SCAN+rVV10 is typically 25 to 35% too narrow, by our tests."], "structure": {"cell": {"a": 8.507, "b": 12.721, "c": 9.925, "beta": 105.73}, "sites": [["Cs", "4e", 0, 0.3443, 0.25], ["Na", "4e", 0, 0.6743, 0.25], ["Y", "4a", 0, 0, 0], ["Cl", "4e", 0, 0.0722, 0.25], ["Cl", "8f", 0.0955, 0.19, 0.5867], ["Cl", "8f", 0.1926, 0.4421, 0.9564]], "relaxed_in": "r²SCAN+rVV10", "starting_structure": "a calculated one from the Alexandria database"}, "values": {"refractive_index_at_long_wavelengths": 1.62, "electronic_permittivity": 2.63, "refractive_index_at_589_nm": 1.64, "refractive_index_at_589_nm_by_polarisation": {"at 13° from c": 1.63, "at 29° from a": 1.65, "along b": 1.65}, "birefringence_at_long_wavelengths": 0.02, "birefringence_at_589_nm": 0.022, "abbe_number": 43, "onset_of_direct_absorption_at_1_per_μm_eV": 6.42, "onset_above_band_gap_eV": 0.2, "onset_of_direct_absorption_at_10_per_μm_eV": 6.67, "direct_absorption_at_589_nm_per_μm": 0, "efficiency_of_an_ideal_solar_cell_0.5_μm_thick_by_direct_absorption_percent": 0.0}, "ground_state": {"method": "r²SCAN+rVV10", "program": "dft", "energy_above_hull_meV_per_atom": 69, "magnetic_order": "none"}, "notes_on_the_results": {"notes": ["Every transition is moved up by 0.93 eV, which makes the least direct gap 6.28 eV, as in HSE06. The band gap in HSE06 is 6.22 eV, and without phonons nothing is absorbed between the two.", "The transition across r²SCAN+rVV10's least direct gap, at a point near k = (0, 0.16, 0), is weak: its Kane energy 2|p|²/m is 0.03 eV, as a mean over polarisations. The first transition at that point whose mean Kane energy is 1 eV or more lies 0.35 eV higher.", "Some polarisation reaches 1 per μm at 6.38 eV, and at 6.47 eV all of them do, a spread of 0.09 eV. The first polarisation lies at 8° from a and the last at 28° from c, 86° apart.", "Up to 13 eV, the mean ε₂, smoothed by 0.1 eV, has peaks of 3.7 at 7.1 eV and 3.2 at 10.0 eV."]}, "run_times": {"this_property": ["HSE06 single point with band energies (16 atoms, 12 k-points, bands at 5 k-points): 22 s on 16 vCPUs (Intel Xeon).", "r²SCAN+rVV10 single point with independent-particle optics (16 atoms, 30 k-points, 164 bands, k·p interpolation between the k-points): 90 s on 4 vCPUs (Intel Xeon).", "r²SCAN+rVV10 single point with independent-particle optics (16 atoms, 30 k-points, 1 k-point for the optics, 59 empty bands): 53 s on 4 vCPUs (Intel Xeon).", "Together these used 15 vCPU-minutes."]}}